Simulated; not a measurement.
{"fragment": "Ti(CH3C(CH3)O)", "formula": "TiC3H6O", "face": "TiN(100)", "about": "Part of a network of reactions for the thermal atomic layer deposition of TiN on itself. The slab was cut from the crystal at rev-vdW-DF2's lattice (a = 4.230 Å), and is 6.4 Å thick, with its lowest 50% of atoms held and N and Ti outermost. In rev-vdW-DF2 it had the lowest surface energy of 6 endings with the film's own formula, of 6 low-index faces that aren't polar, each in its smallest cell. In rev-vdW-DF2's tests of this slab with Cl, CO and an adatom, a finer k-mesh than the energies' moved an energy of adsorption by up to 0.03 eV (1.4%), a wider cell (where the site was the same) by 0.010 eV (0.5%), and more held layers by 0.12 eV (6.2%), where the percentages are of those energies' mean size. Its low work function can bring the program's warning of density in the vacuum, but 7.5 Å more vacuum moved the energies of NH₃, NH₂ and Br by under 0.001 eV (0.1% of their binding). Vibrations are taken on a rigid slab, so by the reduced mass the stretch of a bond to one of its N, other than H's, can be a quarter or more too low.", "method": "Plane-wave PAW DFT. rev-vdW-DF2 made the structures and vibrations, from starts that learned potentials proposed, and r²SCAN+rVV10, optB88-vdW and RPBE are single points on those structures. optB88-vdW is close kin to rev-vdW-DF2, so their agreement shows little, and RPBE has no dispersion, so it binds large fragments too weakly. A star marks what is adsorbed. Each fragment is alone in its cell on a clean face, where a film that grows is crowded and rough. Energies are electronic, with no zero-point energy unless they say so. The slab is Ti48N48, with its lowest 48 atoms held, in a cell of 1.07 nm² by 25 Å, with a dipole correction. Its k-mesh is 2×2 shifted for structures and 3×3 for energies, which are extrapolated from a Gaussian smearing of 0.2 eV. Each energy had a search for lower electronic states. rev-vdW-DF2's also tested for a magnet, and the other methods have spin only where it found one. Free molecules and solids were relaxed in rev-vdW-DF2 too, in cells and meshes of their own, and each method has one cutoff for them and the slab. Atoms count as bonded within 1.22 times the sum of their covalent radii plus 0.1 Å, and hollows of different stacking aren't told apart. Wavenumbers are with the slab held still, so by the reduced mass the stretch of a bond to one of its atoms is too low, by up to about half where that atom is much the lighter.", "search": "The learned potential PET-MAD relaxed 112 starts, which were made by docking it at random sites. It then tried 96 changes to the lowest. Another learned potential relaxed 144 more starts. DFT relaxed 5 of the proposed structures.", "known_errors": ["Against 9 binding energies of H, O and small molecules on Ru, Rh and Ir, derived from measurements, the mean absolute error was 0.33 eV (29% of the mean size) in rev-vdW-DF2, 0.49 (43%) in r²SCAN+rVV10, 0.33 (29%) in optB88-vdW and 0.29 (25%) in RPBE. In rev-vdW-DF2, all of them were too strong. RPBE's error is mostly that of NH₃ and two alkanes, which it binds too weakly or not at all. In rev-vdW-DF2, 7 differences between them of over 0.2 eV (0.61 on average) were 25% off, and 100% had the right sign. So rev-vdW-DF2 missed our pass mark (0.2 eV and 25%, with differences under 50% off and 85% right in sign). Trends between faces are barely tested. No measured case had a halogen, a precursor or a large ligand, or was on Mo or a compound.", "In all 26 whole reactions that were checked against tabulated enthalpies (of metal halides, carbonyls and RuO₄), all four methods put the way from the gaseous precursor to the film too far uphill, by a mean 1.6 to 1.9 eV a molecule (47% to 57% of the mean size). Their spread doesn't show this error, and how it's shared among the steps is unknown.", "A random 75 early fragments were searched again, about three times as hard and from another seed. In rev-vdW-DF2 that found a state over 0.1 eV lower (3% of a mean formation energy) in 6 of them, by at most 0.8 eV. The larger ones among them had had about 50 to 65 starts on PET-MAD, where later ones have 112."], "formation_energy_eV": {"reaction": "Ti(solid) + 3 CH4(g) + H2O(g) → Ti(CH3C(CH3)O)* + 4 H2(g)", "rev-vdW-DF2": 2.46, "r²SCAN+rVV10": 2.65, "optB88-vdW": 2.24, "RPBE": 3.77, "range": "1.53 eV, 55% of their mean size (0.41 eV without RPBE)", "signs": "agree"}, "in_rev-vdW-DF2": {"bonded": "Ti to 1 N and 4 Ti; O to 1 Ti", "bonds_to_the_slab_Å": {"Ti1–N(s)": [1.93], "Ti1–Ti(s)": [2.83, 2.95, 3.03, 3.1], "O11–Ti(s)": [2.06]}, "own_bonds_Å": {"Ti1–C6": 2.12, "C2–C6": 1.51, "C6–C7": 1.52, "Ti1–O11": 1.9, "C6–O11": 1.44}, "bader_charge_e": 0.05, "bader_charges_e": {"Ti1": 1.08, "C2": 0.02, "C6": 0.13, "C7": 0.02, "O11": -1.1}, "work_function_eV": {"clean": 3.17, "with_it": 3.36}, "d_band_centre_of_the_bonded_atoms_when_clean_eV": 0.79, "largest_move_of_a_slab_atom_Å": 0.16, "wavenumbers_cm-1": "56 68 76 106 141 179 188 223 251 313 379 435 464 586 761 903 928 962 1047 1152 1184 1333 1351 1410 1423 1427 1443 2841 2863 2940 2968 2997 3010", "poses_and_their_eV_above_it_on_the_structures_mesh": [["Ti to 1 N and 4 Ti", 0.0], ["Ti to 1 N and 4 Ti; O to 1 Ti", 0.0], ["Ti to 2 N and 2 Ti", 0.16], ["Ti to 2 N and 2 Ti", 0.18]], "structure_Å": "Ti1 0.00 0.00 1.94; C2 2.37 -1.82 3.35; H3 2.84 -1.33 4.21; H4 2.46 -2.92 3.51; H5 2.94 -1.55 2.45; C6 0.93 -1.40 3.24; C7 0.09 -1.76 4.45; H8 -0.96 -1.43 4.35; H9 0.50 -1.28 5.35; H10 0.07 -2.85 4.62; O11 0.27 -1.87 2.05; Ti(s) -2.23 -0.30 -0.09; Ti(s) 0.36 -2.02 -0.01; Ti(s) 2.07 0.56 -0.08; Ti(s) -0.50 2.26 -0.12; N(s) -0.08 0.13 0.02"}, "run_times": ["a search for a fragment's poses with the learned potential PET-MAD (107 atoms): 769 s on 16 vCPUs (Intel Xeon).", "relaxations with a learned potential, and not DFT (107 atoms): 24 s on one shared H100.", "rev-vdW-DF2 relaxation of a slab, 6 runs (96 to 107 atoms): 72 to 545 s each on 16 vCPUs (AMD EPYC, Intel Xeon).", "rev-vdW-DF2 single point on a slab, with a search for lower electronic states, 3 runs (96 to 107 atoms): 53 to 803 s each on 16 vCPUs (AMD EPYC, Intel Xeon).", "r²SCAN+rVV10 single point on a slab, with a search for lower electronic states, 2 runs (96 to 107 atoms): 141 to 214 s each on 16 vCPUs (AMD EPYC).", "optB88-vdW single point on a slab, with a search for lower electronic states, 2 runs (96 to 107 atoms): 53 to 62 s each on 16 vCPUs (AMD EPYC).", "RPBE single point on a slab, with a search for lower electronic states, 2 runs (96 to 107 atoms): 125 to 126 s each on 16 vCPUs (Intel Xeon).", "rev-vdW-DF2 single point on a slab, with a search for lower electronic states (107 atoms): 1,080 s on 32 vCPUs (Intel Xeon).", "rev-vdW-DF2 force constants of an adsorbate by finite differences in the DFT code, 2 runs (107 atoms): 573 to 638 s each on 16 vCPUs (AMD EPYC)."]}